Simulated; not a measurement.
{"material": "P4/mmm TiAlN₂(001) [rock salt (100)] on P6/mmm BaAg₅(10-10)", "family": "joints between two conductors", "design": {"substrate": "BaAg5", "film": "TiAlN2", "fit": 1}, "method": "One abrupt interface between two stoichiometric slabs in vacuum, at 0 K, with the film strained to the substrate. Indices are on the axes of each space group's standard setting. Each crystal was relaxed beforehand in r²SCAN+rVV10 in VASP. The learned potential PET-MAD ranked its faces and endings, and with D3 chose the arrangement, and but for magnetic metals and some other magnets set the film's thinning and inner displacements and each slab's far face, which DFT holds as they are. r²SCAN+rVV10 in our DFT code (PAW, 480 eV, dipole correction) relaxed up to 6 Å on each side of the interface, and the same atoms of each slab alone, for up to three pairs of endings. The values are those of the pair with the highest work of separation less the cost of its two cuts, which is the potential's less what the bare slabs gain in DFT.", "check_against_measurements": {"summary": "The works were compared with published values for 30 pairs. The 6 pairs of solid elements, whose values rest on estimated surface energies, were 0.27 J/m² off (root mean square), but the 24 of a metal on a carbide, nitride or boride, mostly measured as liquid drops and then raised by 28% (the median by which the solid metals' calculated surface energies exceed their liquids' measured surface tensions), were 1.3 J/m² too high on average, and their differences hardly beat predicting none (1.15 against 1.26 J/m²). The work functions of 41 faces, nearly all of elements, were 0.31 eV off, and 0.11 eV too low on average. Works between other compounds, and the distance, are unchecked. About a fifth of the library was added after this comparison: most of its magnets, ordered alloys and semimetals, every crystal of over 24 atoms, and those with Pr, Nd or a noble gas.", "properties": {"work of separation": {"bar": "missed, with an error in a change of 1.18 J/m², against a bar of 0.45 and 1.44 for predicting no change", "least_change_taken_as_resolved": "1.45 J/m²"}, "contact potential": {"bar": "missed, with an error in a change of 0.41 eV, against a bar of 0.30 and 0.82 for predicting no change", "least_change_taken_as_resolved": "0.45 eV"}}}, "warnings": ["Under this face, TiAlN₂'s ordered cell has planes with unlike shares of Al and Ti, where a random alloy's are alike. So its bare levels and the values belong to this ordering and ending, and needn't be the alloy's.", "TiAlN₂ is a small ordered cell, which stands for a crystal whose mixed atoms are usually disordered.", "Nothing tests how far the two crystals would react in time, or whether this interface could be grown. Other faces, endings or oxygen contents can give very different values."], "substrate": {"formula": "BaAg5", "space_group": "P6/mmm", "lattice_lengths_A": [5.825, 5.825, 4.541], "face": "(10-10)", "cells_in_the_ending": 1, "outer_planes_before_relaxing": "Ag, Ag₂ at 0.8 Å, Ag at 1.7 Å", "on_the_relaxed_bare_face": "each element's outermost atom lies at a depth of 0.0 Å for Ag and 3.2 Å for Ba", "bare_work_function_eV": 4.16}, "film": {"formula": "TiAlN2", "space_group": "P4/mmm", "lattice_lengths_A": [2.923, 2.923, 4.207], "face": "(001)", "cells_in_the_ending": 1, "outer_planes_before_relaxing": "TiN, AlN at 2.1 Å", "on_the_relaxed_bare_face": "each element's outermost atom lies at a depth of 0.0 Å for N, 0.0 Å for Ti and 2.1 Å for Al", "note": "The lattice lengths are the unstrained crystal's, and the bare levels the strained film's.", "bare_work_function_eV": 1.73}, "fit": "6 cells of TiAlN₂(001) on 2 of BaAg₅(10-10), with [100] along [1-210], in 52.9 Å² and 108 atoms; the film is strained by +3.5% and −0.4% in the plane and −0.8% along its normal", "values": {"work_of_separation_J_per_m2": 1.48, "shortest_distance_across_A": 2.48, "contact_potential_eV": -2.43}, "standard_errors": {}, "definitions": {"work_of_separation_J_per_m2": "The energy to part the interface into two relaxed slabs, with the film still strained.", "shortest_distance_across_A": "The shortest distance between an atom of the substrate and one of the film.", "contact_potential_eV": "The film's work function less the substrate's, on the bare faces that join."}, "search": ["the learned potential PET-MAD, with D3's dispersion, relaxed 32 placings of 4 pairs of endings, and has a work of separation of 1.52 J/m² for this one", "BaAg₅ ends, before relaxing and in one cell of its face, in Ag, Ag₂ at 0.8 Å, Ag at 1.7 Å", "TiAlN₂ ends, before relaxing and in one cell of its face, in TiN, AlN at 2.1 Å", "TiAlN₂'s indices are on its ordered cell's axes, and its (001) is the (100) face of its parent rock salt"], "other_endings": ["in the same DFT with TiAlN₂ ending in AlN, TiN at 2.1 Å, which ranks 0.39 J/m² behind: contact potential −1.45 eV and work of separation 1.09 J/m², with a bare work function of 2.71 eV for TiAlN₂ and N–Ag nearest across (its joined cell's furthest atom, of Ag, moved 0.32 Å)", "in the same DFT with BaAg₅ ending in BaAg, Ag at 1.7 Å, Ag₂ at 2.5 Å, which ranks 0.49 J/m² behind: contact potential −1.05 eV and work of separation 0.99 J/m², with a bare work function of 2.78 eV for BaAg₅ and N–Ba nearest across (its joined cell's furthest atom, of N, moved 0.24 Å)"], "bonding": "shortest distance across 2.48 Å (N–Ag, the film's atom first); contacts within 1.17 times their covalent radii and 0.7 Å of both atoms' shortest: N–Ag 3.8 per nm² at 2.48 Å, Ti–Ag 18.9 per nm² at 2.82–3.20 Å", "structure": {"cell_A": [[0.0, 5.825, 0.0], [-9.081, 0.0, 0.0], [0.0, 0.0, 40.32]], "symbols": "Ba Ag Ag Ag Ag Ag Ba Ag Ag Ag Ag Ag Ba Ag Ag Ag Ag Ag Ba Ag Ag Ag Ag Ag Ba Ag Ag Ag Ag Ag Ba Ag Ag Ag Ag Ag Al N Ti N Al N Ti N Al N Ti N Al N Ti N Al N Ti N Al N Ti N Al N Ti N Al N Ti N Al N Ti N Al N Ti N Al N Ti N Al N Ti N Al N Ti N Al N Ti N Al N Ti N Al N Ti N Al N Ti N Al N Ti N", "substrate_atoms": 36, "positions_from_the_learned_potential_A": [[-4.54, 2.91, 7.2], [-2.27, 5.82, 7.36], [-4.54, 0.0, 9.02], [-2.27, 1.48, 9.79], [-2.27, 4.35, 9.79], [-4.54, 2.91, 10.6], [-4.54, 0.0, 12.31], [-2.27, 2.91, 12.31], [-4.54, 2.91, 13.99], [-2.27, 4.37, 14.83], [-2.27, 1.46, 14.83], [-4.54, 5.82, 15.67], [-4.49, 2.91, 17.32], [-2.26, 0.01, 17.43], [-4.49, 0.01, 19.4], [-2.26, 1.5, 19.96], [-2.26, 4.32, 19.93], [-4.64, 2.95, 20.45], [-9.08, 2.91, 7.2], [-6.82, 5.82, 7.36], [-0.0, 0.0, 9.02], [-6.81, 1.48, 9.79], [-6.81, 4.35, 9.79], [-0.0, 2.91, 10.6], [0.0, 0.0, 12.31], [-6.81, 2.91, 12.31], [0.0, 2.91, 13.99], [-6.81, 4.37, 14.83], [-6.81, 1.46, 14.83], [0.0, 5.82, 15.67], [-0.05, 2.91, 17.32], [-6.81, 0.01, 17.31], [-0.04, 0.01, 19.44], [-6.8, 1.46, 19.69], [-6.8, 4.39, 19.67], [-8.97, 2.95, 20.44], [-8.3, 0.12, 33.04], [-6.8, 1.57, 33.12], [-6.79, 1.57, 30.99], [-8.31, 0.11, 30.98], [-8.31, 0.11, 28.93], [-6.79, 1.57, 28.93], [-6.79, 1.57, 26.87], [-8.3, 0.12, 26.89], [-8.3, 0.12, 24.8], [-6.8, 1.57, 24.82], [-6.8, 1.57, 22.72], [-8.31, 0.11, 22.84], [-5.28, 0.12, 33.04], [-3.77, 1.57, 33.12], [-3.77, 1.57, 30.99], [-5.28, 0.11, 30.98], [-5.28, 0.11, 28.93], [-3.76, 1.57, 28.93], [-3.77, 1.57, 26.87], [-5.28, 0.12, 26.89], [-5.28, 0.12, 24.8], [-3.77, 1.57, 24.83], [-3.75, 1.56, 22.75], [-5.28, 0.12, 22.84], [-2.25, 0.12, 33.04], [-0.74, 1.57, 33.12], [-0.74, 1.57, 30.99], [-2.25, 0.11, 30.98], [-2.25, 0.11, 28.93], [-0.74, 1.57, 28.93], [-0.74, 1.57, 26.87], [-2.25, 0.12, 26.89], [-2.25, 0.11, 24.81], [-0.74, 1.57, 24.83], [-0.75, 1.56, 22.75], [-2.26, 0.12, 22.83], [-8.3, 3.03, 33.04], [-6.8, 4.48, 33.12], [-6.79, 4.48, 30.99], [-8.31, 3.03, 30.98], [-8.31, 3.03, 28.93], [-6.79, 4.48, 28.93], [-6.79, 4.49, 26.87], [-8.3, 3.03, 26.88], [-8.3, 3.03, 24.81], [-6.8, 4.49, 24.82], [-6.8, 4.49, 22.73], [-8.3, 3.03, 22.87], [-5.28, 3.03, 33.04], [-3.77, 4.48, 33.12], [-3.77, 4.48, 30.99], [-5.28, 3.03, 30.98], [-5.28, 3.03, 28.93], [-3.76, 4.48, 28.93], [-3.77, 4.49, 26.87], [-5.28, 3.03, 26.88], [-5.28, 3.03, 24.81], [-3.77, 4.49, 24.83], [-3.76, 4.49, 22.74], [-5.29, 3.03, 22.87], [-2.25, 3.03, 33.04], [-0.74, 4.48, 33.12], [-0.74, 4.48, 30.99], [-2.25, 3.03, 30.98], [-2.25, 3.03, 28.93], [-0.74, 4.48, 28.93], [-0.74, 4.49, 26.87], [-2.25, 3.03, 26.89], [-2.25, 3.03, 24.83], [-0.74, 4.49, 24.83], [-0.75, 4.49, 22.74], [-2.25, 3.03, 22.91]], "relaxed_positions_A": [[-4.54, 2.91, 7.2], [-2.27, 5.82, 7.36], [-4.54, 0.0, 9.02], [-2.27, 1.48, 9.79], [-2.27, 4.35, 9.79], [-4.54, 2.91, 10.6], [-4.54, 0.0, 12.31], [-2.27, 2.91, 12.31], [-4.54, 2.91, 13.99], [-2.27, 4.37, 14.83], [-2.27, 1.46, 14.83], [-4.54, 5.82, 15.67], [-4.5, 2.93, 17.37], [-2.27, 0.02, 17.41], [-4.49, 0.03, 19.42], [-2.26, 1.54, 19.94], [-2.26, 4.35, 19.93], [-4.65, 2.96, 20.49], [-9.08, 2.91, 7.2], [-6.82, 5.82, 7.36], [-0.0, 0.0, 9.02], [-6.81, 1.48, 9.79], [-6.81, 4.35, 9.79], [-0.0, 2.91, 10.6], [0.0, 0.0, 12.31], [-6.81, 2.91, 12.31], [0.0, 2.91, 13.99], [-6.81, 4.37, 14.83], [-6.81, 1.46, 14.83], [0.0, 5.82, 15.67], [-0.04, 2.93, 17.37], [-6.81, 0.02, 17.3], [-0.04, 0.03, 19.44], [-6.8, 1.47, 19.7], [-6.8, 4.42, 19.69], [-8.96, 2.96, 20.48], [-8.31, 0.1, 33.08], [-6.8, 1.56, 33.17], [-6.8, 1.56, 31.04], [-8.31, 0.1, 31.03], [-8.31, 0.1, 28.97], [-6.79, 1.56, 28.97], [-6.8, 1.55, 26.9], [-8.31, 0.1, 26.92], [-8.3, 0.1, 24.82], [-6.8, 1.55, 24.83], [-6.8, 1.56, 22.7], [-8.31, 0.1, 22.85], [-5.28, 0.1, 33.08], [-3.77, 1.56, 33.17], [-3.77, 1.56, 31.04], [-5.28, 0.1, 31.03], [-5.28, 0.1, 28.97], [-3.77, 1.56, 28.97], [-3.77, 1.55, 26.9], [-5.28, 0.1, 26.92], [-5.29, 0.1, 24.82], [-3.77, 1.55, 24.85], [-3.75, 1.54, 22.76], [-5.28, 0.1, 22.85], [-2.25, 0.1, 33.08], [-0.75, 1.56, 33.17], [-0.74, 1.56, 31.04], [-2.26, 0.1, 31.03], [-2.25, 0.1, 28.97], [-0.74, 1.56, 28.97], [-0.74, 1.55, 26.9], [-2.25, 0.1, 26.92], [-2.25, 0.1, 24.84], [-0.74, 1.55, 24.85], [-0.76, 1.54, 22.76], [-2.25, 0.1, 22.82], [-8.31, 3.01, 33.08], [-6.8, 4.47, 33.17], [-6.8, 4.47, 31.04], [-8.31, 3.01, 31.03], [-8.31, 3.01, 28.97], [-6.79, 4.47, 28.97], [-6.8, 4.47, 26.9], [-8.31, 3.01, 26.91], [-8.3, 3.01, 24.83], [-6.8, 4.47, 24.83], [-6.8, 4.48, 22.71], [-8.3, 3.01, 22.88], [-5.28, 3.01, 33.08], [-3.77, 4.47, 33.17], [-3.77, 4.47, 31.04], [-5.28, 3.01, 31.03], [-5.28, 3.01, 28.97], [-3.77, 4.47, 28.97], [-3.77, 4.47, 26.9], [-5.28, 3.01, 26.91], [-5.29, 3.01, 24.83], [-3.77, 4.47, 24.84], [-3.75, 4.48, 22.75], [-5.3, 3.01, 22.88], [-2.25, 3.01, 33.08], [-0.75, 4.47, 33.17], [-0.74, 4.47, 31.04], [-2.26, 3.01, 31.03], [-2.25, 3.01, 28.97], [-0.74, 4.47, 28.97], [-0.74, 4.47, 26.9], [-2.25, 3.01, 26.92], [-2.25, 3.01, 24.85], [-0.74, 4.47, 24.84], [-0.76, 4.48, 22.75], [-2.25, 3.01, 22.92]], "largest_force_eV_per_A": 0.02}, "run_times": ["structure search with the learned potential PET-MAD and D3 (108 atoms): 216 s on 16 vCPUs (AMD EPYC).", "r²SCAN+rVV10 relaxation of a slab in our DFT code, 7 runs (36 to 108 atoms): 30 to 249 s each on 16 vCPUs (AMD EPYC).", "r²SCAN+rVV10 single point of a slab in our DFT code, 7 runs (36 to 108 atoms): 16 to 249 s each on 16 vCPUs (AMD EPYC, Intel Xeon)."]}